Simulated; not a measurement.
{"formula": "La3Mg2Sb3O14", "space_group": "R-3m", "property": "surface energy and band edges", "of": {"face": "(2 0 -2 5)", "terminations": ["O, with O at 0.20 Å and La3MgO4 at 0.33 Å beneath it as cut", "2 O, with O at 0.49 Å beneath it as cut"]}, "method": {"name": "r²SCAN on a slab", "program": "dft"}, "notes": ["The cut parts a slightly buckled plane of atoms, and a face that ends in the whole plane can have very different values.", "The cut breaks 7.5 La–O (2.38 to 2.63 Å), 5.8 Sb–O (1.94 to 2.01 Å) and 2.5 Mg–O (1.97 to 2.12 Å) bonds per nm², besides 1.7 Mg–O (2.63 Å) contacts, for the two new faces together.", "The slab's two sides differ, so its energy and stress are their means, and any pair of numbers is in the order of the terminations.", "The slab is bare and stoichiometric. A learned potential (PET-OMat) chose its cut and starting positions, from which r²SCAN relaxed it, with its middle held.", "The values leave out spin–orbit coupling.", "The remaining notes are on the crystal's structure and ground state.", "The gap in r²SCAN is typically 20 to 30% too narrow, by our tests."], "caution": "Some of these results are doubtful; see the notes after them.", "values": {"mean_surface_energy_J_per_m2": null, "ionisation_energy_eV": null, "electron_affinity_eV": null}, "structure": {"cell": {"a": 7.497, "c": 17.744}, "sites": [["La", "9d", 0.5, 0, 0.5], ["Mg", "3a", 0, 0, 0], ["Mg", "3b", 0, 0, 0.5], ["Sb", "9e", 0.5, 0, 0], ["O", "6c", 0, 0, 0.111], ["O", "18h", 0.1327, 0.8673, 0.687], ["O", "18h", 0.1422, 0.8578, 0.4413]], "relaxed_in": "r²SCAN", "starting_structure": "a calculated one from the Open Quantum Materials Database", "slab": {"atoms": 176, "thickness_A": 19.2, "surface_cell": {"a": 7.5, "b": 16.46, "gamma": 103.2}}}, "ground_state": {"method": "r²SCAN", "program": "dft", "energy_above_hull_meV_per_atom": 7, "magnetic_order": "none"}, "notes_on_the_results": {"notes": ["More than 3.5 Å below the face, neighbouring atoms move 0.5 Å against each other as the slab relaxes, so it may no longer be a piece of this crystal. So its figures are unreliable, and none is given as a value.", "The remaining notes are on the crystal's structure and ground state.", "The crystal lies 7 meV per atom above another structure of this formula, one from our own calculations in space group Cm."], "on_the_method": {"known_error": "None applies, since it gives no value."}}, "run_times": {"this_property": ["The learned potential PET-OMat, first guess at the structure, which DFT may not use (22 atoms): 9 s on 4 vCPUs (AMD EPYC).", "The learned potential PET-OMat, screening and relaxations of candidate slabs, 6 runs (at most 128 atoms): from 2.3 min (1 face) to 18 min (12 faces) on 16 vCPUs (AMD EPYC), summing to 39 min.", "r²SCAN single point, 28 runs: from 7 s (44 atoms, 24 k-points) to 19 min (176 atoms, 32 k-points, cell with vacuum) on 16 vCPUs, summing to 2.4 h.", "r²SCAN single point, 4 runs (22 atoms): from 34 s (42 k-points) to 57 s (60 k-points) on 4 vCPUs (Intel Xeon), summing to 2.7 min.", "r²SCAN single point, 2 runs (176 atoms, 30 k-points, cell with vacuum): 5.0 to 11 min each on 32 vCPUs.", "r²SCAN relaxation in a fixed cell, 3 runs (cell with vacuum): from 3.5 min (110 atoms, 3 k-points, 18 steps) to 11 min (176 atoms, 15 k-points, 8 steps) on 16 vCPUs, summing to 18 min.", "r²SCAN single point with band energies (22 atoms, 3×3×3 k-mesh, bands at 1 k-point): 15 s on 4 vCPUs (Intel Xeon).", "HSE06 single point with band energies (22 atoms, 3×3×3 k-mesh, bands at 1 k-point): 19 s on 16 vCPUs (AMD EPYC).", "Together these used 62 vCPU-hours.", "These runs were for 10 cuts of its faces together."]}}